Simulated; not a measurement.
{"formula": "Y4AlGe8", "space_group": "Pmm2", "property": "electric field gradients and quadrupole couplings", "method": {"name": "r²SCAN", "program": "dft", "known_error": "In our tests on 74 crystals, 83 quadrupole couplings of various elements lay typically 10% from the measured ones, and within 25% four times in five, though small ones can be far off."}, "notes": ["The gradients are for atoms at rest. Vzz is the tensor's principal value of largest size. A coupling is the size of eQVzz/h, for the isotope's tabulated quadrupole moment Q (Stone, IAEA, INDC(NDS)-0833, 2021). A site's number counts its element's sites in the structure's order."], "caution": "Some of these results are doubtful; see the notes after them.", "structure": {"cell": {"a": 3.973, "b": 4.157, "c": 16.512}, "sites": [["Y", "1a", 0, 0, 0], ["Y", "1b", 0, 0.5, 0.4855], ["Y", "1c", 0.5, 0, 0.2058], ["Y", "1d", 0.5, 0.5, 0.6954], ["Al", "1a", 0, 0, 0.7703], ["Ge", "1a", 0, 0, 0.3493], ["Ge", "1a", 0, 0, 0.6248], ["Ge", "1b", 0, 0.5, 0.1529], ["Ge", "1b", 0, 0.5, 0.8581], ["Ge", "1c", 0.5, 0, 0.5257], ["Ge", "1c", 0.5, 0, 0.8608], ["Ge", "1d", 0.5, 0.5, 0.0549], ["Ge", "1d", 0.5, 0.5, 0.342]], "relaxed_in": "r²SCAN", "starting_structure": "a calculated one from the Materials Project"}, "values": {"sites": {"Y1": {"Vzz_1e21_V_per_m2": -3.35, "asymmetry": 0.42}, "Y2": {"Vzz_1e21_V_per_m2": -1.9, "asymmetry": 0.08}, "Y3": {"Vzz_1e21_V_per_m2": -1.4, "asymmetry": 0.49}, "Y4": {"Vzz_1e21_V_per_m2": 2.88, "asymmetry": 0.87}, "Al": {"Vzz_1e21_V_per_m2": 0.25, "asymmetry": 0.12, "Vzz_axis": "along b", "isotope": "27Al", "quadrupole_coupling_size_MHz": 0.869, "highest_NQR_line_MHz": 0.26}, "Ge1": {"Vzz_1e21_V_per_m2": -14.1, "asymmetry": 0.01, "isotope": "73Ge", "quadrupole_coupling_size_MHz": 66.8, "highest_NQR_line_MHz": 11.1}, "Ge2": {"Vzz_1e21_V_per_m2": -5.38, "asymmetry": 0.0, "isotope": "73Ge", "quadrupole_coupling_size_MHz": 25.5, "highest_NQR_line_MHz": 4.25}, "Ge3": {"Vzz_1e21_V_per_m2": -10.9, "asymmetry": 0.47, "isotope": "73Ge", "quadrupole_coupling_size_MHz": 51.5, "highest_NQR_line_MHz": 8.43}, "Ge4": {"Vzz_1e21_V_per_m2": -10.2, "asymmetry": 0.6, "isotope": "73Ge", "quadrupole_coupling_size_MHz": 48.5, "highest_NQR_line_MHz": 7.84}, "Ge5": {"Vzz_1e21_V_per_m2": -17.4, "asymmetry": 0.57, "isotope": "73Ge", "quadrupole_coupling_size_MHz": 82.3, "highest_NQR_line_MHz": 13.3}, "Ge6": {"Vzz_1e21_V_per_m2": 9.87, "asymmetry": 0.76, "isotope": "73Ge", "quadrupole_coupling_size_MHz": 46.8, "highest_NQR_line_MHz": 7.42}, "Ge7": {"Vzz_1e21_V_per_m2": -8.6, "asymmetry": 0.43, "isotope": "73Ge", "quadrupole_coupling_size_MHz": 40.8, "highest_NQR_line_MHz": 6.69}, "Ge8": {"Vzz_1e21_V_per_m2": -15.9, "asymmetry": 0.05, "isotope": "73Ge", "quadrupole_coupling_size_MHz": 75.4, "highest_NQR_line_MHz": 12.6}}}, "ground_state": {"method": "r²SCAN", "program": "dft", "energy_above_hull_meV_per_atom": 69, "magnetic_order": "none"}, "notes_on_the_results": {"notes": ["At Al, a coarser mesh of k-points changes the gradient by 16%.", "By Löwdin's projections, Al's p orbital along the axis of Vzz holds 0.72 electrons, and the two across it 0.71 each on average. These counts move charge from anions to cations, so they compare only between sites with like neighbours, and to about 0.03 electron. In our tests an imbalance of under 0.2 electron followed the gradient poorly.", "At Y1, Y2, Y3, Y4, Ge1, Ge2, Ge3, Ge4, Ge5, Ge6, Ge7 and Ge8, a coarser mesh of k-points may change the gradient by up to a quarter, or by 0.04 × 10²¹ V/m² where it is small.", "Where the asymmetry is near 1, Vzz's sign and axis say little."]}, "run_times": {"this_property": ["r²SCAN single point with electric field gradients, 2 runs (13 atoms): 22 s (324 k-points) and 28 s (702 k-points) on 16 vCPUs.", "r²SCAN single point (13 atoms, 324 k-points): 18 s on 16 vCPUs (AMD EPYC).", "Together these used 18 vCPU-minutes."]}}